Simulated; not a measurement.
{"formula": "HfNi4Ir", "space_group": "F-43m", "property": "orbital make-up of the electronic states", "method": {"name": "r²SCAN, with Löwdin's projections of the states", "program": "our DFT code", "known_error": "In our tests on 61 crystals, our DFT code and VASP agreed within 0.05 eV on a centre and 1 point on a share nine times in ten, but another choice of orbitals often changes a share by 10 to 60% of itself, and typically moves a centre by 0.1 eV, or by 0.3 for an early metal's d and 0.7 for a metal's p."}, "notes": ["Our DFT code projects the states on free atoms' orbitals, made orthogonal by Löwdin's method, and our own script averages over energy, so counts and shares are approximate.", "A shell's centre is the mean energy of the middle 80% of its filled states, over all its element's atoms, and its marks are the means around their 10% and 90% points. Its count includes its share of the bonds, so a formally empty shell has one too.", "Energies are from the Fermi level, and states are counted down to −12 eV, or −17 for Hf 5d. A shell may have gaps between its marks, so its centre is a mean and needn't be a level. Weight in a distant band can pull a mark far out, and the centre too.", "Densities of states are of both spins, and are converged to about 5%, except beside narrow peaks and in dips. Those at the Fermi level are averaged over about 0.1 eV, so beside a steep edge they take in its tail.", "The rest of the states lies in shells that aren't named, such as most elements' outer s, or in no orbital, as between the atoms. Most metals' empty p shells aren't projected on, so their neighbours' counts and shares take in part of that weight.", "These states are calculated without spin–orbit coupling, which would split Hf 5d and Ir 5d."], "caution": "The crystal's structure or ground state is in some doubt; see the notes after the results.", "structure": {"cell": {"a": 6.681}, "sites": [["Hf", "4a", 0, 0, 0], ["Ni", "16e", 0.6235, 0.6235, 0.6235], ["Ir", "4c", 0.25, 0.25, 0.25]], "relaxed_in": "r²SCAN", "starting_structure": "a calculated one from the Alexandria database"}, "values": {"filled_shells": {"Hf 5d": {"electrons_per_atom": 3.2, "centre_eV": -2.99, "lower_mark_eV": -5.5, "upper_mark_eV": -0.7}, "Ni 3d": {"electrons_per_atom": 8.8, "centre_eV": -2.06, "lower_mark_eV": -4.0, "upper_mark_eV": -0.5}, "Ir 5d": {"electrons_per_atom": 8.1, "centre_eV": -2.79, "lower_mark_eV": -4.9, "upper_mark_eV": -0.5}}, "states_at_the_fermi_level_per_eV_per_atom": 0.63, "mean_states_per_eV_per_atom_in_ranges_from_the_fermi_level": {"−1.5 to 0 eV": 1.97, "−0.3 to 0 eV": 1.15, "0 to 0.3 eV": 0.51, "0 to 1.5 eV": 0.57}, "shares_at_the_fermi_level_percent": {"Ni 3d": 62, "Ir 5d": 20, "Hf 5d": 7, "the rest": 10}, "states_at_the_fermi_level_per_eV_per_atom_of_its_element": {"Hf 5d": 0.28, "Ni 3d": 0.59, "Ir 5d": 0.77}}, "ground_state": {"method": "r²SCAN", "program": "our DFT code", "energy_above_hull_meV_per_atom": 1, "magnetic_order": "ferromagnetic"}, "notes_on_the_results": {"notes": ["Within 1.5 eV of the Fermi level the density of states, per eV and atom and averaged over about 0.1 eV, is highest (2.66) at −0.70 eV. It stays above half of that from −1.68 to −0.23 eV, which reaches beyond those 1.5 eV. Within 1.5 eV of the Fermi level it is lowest (0.41) at +1.15 eV.", "The remaining notes are on the crystal's structure and ground state.", "DFT often gives a metal weak moments that the real one lacks, so this one's may not be real."]}, "run_times": {"this_property": ["Our DFT code, r²SCAN single point with density of states (6 atoms, 9×9×9 k-mesh, 17×17×17 k-mesh for the density of states, spin-polarised): 80 s on 4 vCPUs (AMD EPYC)."]}}